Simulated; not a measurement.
{"material": "amorphous Al₀.₆Ta₀.₄O₁.₉ on monolayer MoS₂", "family": "amorphous insulators on monolayer channels", "design": {"channel": "MoS2", "host": "Al", "guest": "Ta", "share": 0.4, "nitrogen": 0}, "what": "one cell of amorphous Al₀.₆Ta₀.₄O₁.₉", "formula": "Al23Ta15O72", "method": "Quenched from the melt with the learned potential PET-MAD, which also gave the vibrations, and relaxed with its cell in r²SCAN (our DFT code). The gap with vibrations is from one snapshot, so its difference from the gap at rest is noisy. A gap is at Γ. It passes over one filled level for every 20 anions, and up to as many empty ones that are spread over fewer than ten atoms. The optical permittivity is from r²SCAN in VASP.", "check_against_measurements": {"summary": "This method failed its check, against 20 barriers for holes by photoemission on MoS₂ and WS₂ of one or more layers. A change of insulator was 1.31 eV off (root mean square), where 0.5 was allowed and predicting no change gives 1.28. The values were 1.0 eV off, and the worst, one each of TiO₂ and ZnO, 2.5 eV. Three changes of channel on silica were 0.95 eV off, against 0.57. Six conduction edges by internal photoemission were from 0.4 eV too low to 1.4 eV too high. These figures are from before hydrogen was tethered to the anions in the melt. The channel's gap, which the barrier for electrons subtracts, is unchecked, as are the density, the permittivity and the bonds.", "properties": {}}, "caveats": ["By our own rule, a cell is partly crystallised if its cations' strongest Bragg peak is over half a perfect crystal's. Glassy ones have 0.15 to 0.4 of it, and some lie between.", "The hybrid's gaps of these glasses can miss those of real films by about 2 eV either way. Silica's is 9.9 eV against a measured 8.9 (Afanas'ev and Stesmans, 2000)."], "quench_ps": 14.1, "partly_crystallised": false, "density_g_cm3": 5.059, "optical_permittivity_zz": 3.085, "gap_ev": {"r2scan": 4.205, "hse06": 5.342, "dielectric_dependent_pbe0": 6.838, "dielectric_dependent_pbe0_with_vibrations": 6.488}, "cations": {"Al": {"anions_around": 4.435, "median_bond_angstrom": 1.799}, "Ta": {"anions_around": 5.4, "median_bond_angstrom": 1.95}}, "largest_force_left_ev_angstrom": 0.026, "structure_from_learned_potential": {"lattice_angstrom": [[11.459, 0.0, 0.0], [0.0, 11.459, 0.0], [0.0, 0.0, 11.459]], "sites_fractional": [["O", 0.6951, 0.6714, 0.5561], ["Al", 0.7697, 0.1477, 0.765], ["O", 0.0687, 0.483, 0.8682], ["O", 0.9475, 0.9998, 0.5155], ["Al", 0.3312, 0.0511, 0.7598], ["O", 0.5883, 0.5258, 0.1693], ["Al", 0.4078, 0.5993, 0.6701], ["O", 0.5152, 0.1258, 0.9923], ["O", 0.6803, 0.8329, 0.3597], ["Ta", 0.9177, 0.5868, 0.902], ["O", 0.1748, 0.6831, 0.1838], ["Ta", 0.9899, 0.8421, 0.5154], ["O", 0.8975, 0.4534, 0.4964], ["Ta", 0.1062, 0.0333, 0.9508], ["O", 0.5514, 0.6615, 0.976], ["O", 0.2433, 0.5845, 0.4057], ["O", 0.4417, 0.7392, 0.589], ["Ta", 0.7906, 0.9595, 0.0003], ["Al", 0.5237, 0.179, 0.8482], ["O", 0.8204, 0.6218, 0.3149], ["O", 0.3714, 0.5385, 0.8167], ["Al", 0.8369, 0.1019, 0.5053], ["Al", 0.2118, 0.303, 0.6311], ["O", 0.0334, 0.5107, 0.2997], ["Ta", 0.717, 0.1495, 0.2622], ["O", 0.3562, 0.9671, 0.5316], ["O", 0.258, 0.1084, 0.8919], ["O", 0.2094, 0.3533, 0.7817], ["Al", 0.4658, 0.6049, 0.2343], ["Al", 0.5732, 0.3796, 0.2163], ["O", 0.2317, 0.63, 0.9643], ["O", 0.0625, 0.2088, 0.9163], ["O", 0.2819, 0.9034, 0.7458], ["O", 0.4255, 0.2893, 0.8384], ["O", 0.9682, 0.0386, 0.0453], ["Ta", 0.5197, 0.8213, 0.0502], ["O", 0.5067, 0.6722, 0.3653], ["Ta", 0.0149, 0.322, 0.8136], ["O", 0.0982, 0.0633, 0.2332], ["Al", 0.6058, 0.0623, 0.5468], ["O", 0.0244, 0.6554, 0.4967], ["Al", 0.0081, 0.3337, 0.5155], ["Ta", 0.1777, 0.1929, 0.2914], ["O", 0.4817, 0.065, 0.757], ["O", 0.7076, 0.3093, 0.2353], ["O", 0.5825, 0.9131, 0.5424], ["O", 0.7249, 0.0729, 0.1197], ["Ta", 0.4495, 0.1191, 0.1355], ["Al", 0.3447, 0.1271, 0.5204], ["O", 0.2535, 0.6533, 0.6375], ["O", 0.877, 0.4159, 0.8918], ["O", 0.4456, 0.4829, 0.5779], ["O", 0.6436, 0.4716, 0.9242], ["Al", 0.2315, 0.4945, 0.8816], ["O", 0.8553, 0.8359, 0.9196], ["O", 0.6672, 0.7414, 0.1413], ["O", 0.3476, 0.5102, 0.1887], ["O", 0.3869, 0.8217, 0.9564], ["O", 0.8711, 0.2485, 0.521], ["O", 0.264, 0.1444, 0.6553], ["O", 0.1537, 0.8472, 0.521], ["O", 0.8769, 0.1105, 0.2922], ["O", 0.932, 0.8133, 0.6639], ["Al", 0.5181, 0.5516, 0.8723], ["O", 0.8685, 0.2611, 0.7594], ["O", 0.6354, 0.9078, 0.9729], ["Al", 0.9627, 0.8266, 0.8115], ["Ta", 0.2988, 0.8364, 0.6021], ["Al", 0.326, 0.3601, 0.1315], ["O", 0.1323, 0.4338, 0.5587], ["O", 0.7038, 0.0881, 0.4228], ["O", 0.2657, 0.3815, 0.9912], ["O", 0.7358, 0.0864, 0.6323], ["O", 0.0473, 0.9586, 0.827], ["O", 0.8059, 0.0583, 0.8775], ["Al", 0.6712, 0.5922, 0.0529], ["Ta", 0.1886, 0.5383, 0.2654], ["Al", 0.1583, 0.5827, 0.5377], ["Ta", 0.4817, 0.3507, 0.4947], ["O", 0.4709, 0.3077, 0.1288], ["O", 0.4044, 0.7262, 0.1529], ["O", 0.2036, 0.3593, 0.2327], ["O", 0.6445, 0.341, 0.5042], ["O", 0.8644, 0.8928, 0.1628], ["O", 0.2937, 0.1243, 0.3737], ["O", 0.2926, 0.1811, 0.1401], ["O", 0.0286, 0.7039, 0.8738], ["O", 0.9194, 0.8206, 0.3674], ["Al", 0.7024, 0.5949, 0.6881], ["Al", 0.2879, 0.2669, 0.8867], ["Al", 0.9565, 0.0178, 0.2017], ["Ta", 0.7886, 0.7713, 0.2619], ["O", 0.0564, 0.2686, 0.6566], ["O", 0.8266, 0.6032, 0.0365], ["O", 0.559, 0.6083, 0.7371], ["O", 0.7375, 0.4428, 0.6872], ["O", 0.4605, 0.9516, 0.1414], ["O", 0.0813, 0.2518, 0.4062], ["Al", 0.9348, 0.5683, 0.4021], ["Al", 0.735, 0.379, 0.8324], ["O", 0.4955, 0.1684, 0.5268], ["O", 0.1758, 0.9011, 0.0282], ["Al", 0.7808, 0.37, 0.5554], ["O", 0.5456, 0.1365, 0.2663], ["Ta", 0.2603, 0.7544, 0.0545], ["Ta", 0.5822, 0.7618, 0.4829], ["O", 0.3204, 0.295, 0.519], ["O", 0.4846, 0.3991, 0.3416], ["O", 0.8163, 0.63, 0.786], ["O", 0.6609, 0.2416, 0.8209]]}, "structure_after_r2scan": {"lattice_angstrom": [[11.516, 0.105, 0.138], [0.105, 11.076, -0.199], [0.138, -0.199, 11.553]], "sites_fractional": [["O", 0.6863, 0.6543, 0.5617], ["Al", 0.7807, 0.1302, 0.749], ["O", 0.0742, 0.4906, 0.8803], ["O", 0.948, 0.9885, 0.4732], ["Al", 0.3193, 0.062, 0.7587], ["O", 0.5916, 0.5243, 0.17], ["Al", 0.4033, 0.5937, 0.6877], ["O", 0.5306, 0.1363, 0.9833], ["O", 0.6779, 0.8195, 0.3641], ["Ta", 0.9174, 0.6113, 0.8889], ["O", 0.1995, 0.7248, 0.2234], ["Ta", 0.9877, 0.8356, 0.5272], ["O", 0.8924, 0.4608, 0.4842], ["Ta", 0.1123, 0.0633, 0.9854], ["O", 0.5487, 0.633, 0.9749], ["O", 0.2449, 0.596, 0.4263], ["O", 0.4464, 0.729, 0.6051], ["Ta", 0.7964, 0.9461, 0.9859], ["Al", 0.5299, 0.1962, 0.8455], ["O", 0.8107, 0.5974, 0.294], ["O", 0.3566, 0.5497, 0.834], ["Al", 0.8397, 0.1002, 0.4717], ["Al", 0.204, 0.2934, 0.6243], ["O", 0.0398, 0.5463, 0.3052], ["Ta", 0.7059, 0.1394, 0.254], ["O", 0.3584, 0.9475, 0.5137], ["O", 0.2661, 0.1313, 0.8958], ["O", 0.2107, 0.3405, 0.7765], ["Al", 0.4715, 0.6129, 0.2352], ["Al", 0.5682, 0.3784, 0.2176], ["O", 0.2006, 0.6548, 0.0018], ["O", 0.0625, 0.2284, 0.9409], ["O", 0.2886, 0.9072, 0.7443], ["O", 0.4492, 0.3343, 0.8622], ["O", 0.9502, 0.034, 0.0414], ["Ta", 0.5278, 0.8021, 0.0326], ["O", 0.4991, 0.6684, 0.3737], ["Ta", 0.0236, 0.3273, 0.8189], ["O", 0.0857, 0.0963, 0.1895], ["Al", 0.61, 0.0609, 0.5408], ["O", 0.022, 0.6514, 0.5293], ["Al", 0.0012, 0.3395, 0.5163], ["Ta", 0.1753, 0.2021, 0.2862], ["O", 0.4638, 0.097, 0.7531], ["O", 0.7012, 0.302, 0.2264], ["O", 0.5839, 0.9097, 0.5546], ["O", 0.7303, 0.0468, 0.1166], ["Ta", 0.4469, 0.1223, 0.1178], ["Al", 0.3383, 0.1106, 0.5047], ["O", 0.2536, 0.6522, 0.6509], ["O", 0.8864, 0.4382, 0.8596], ["O", 0.4266, 0.4674, 0.591], ["O", 0.6567, 0.4459, 0.9254], ["Al", 0.222, 0.5278, 0.908], ["O", 0.8928, 0.8147, 0.9353], ["O", 0.6647, 0.745, 0.1367], ["O", 0.3478, 0.5253, 0.1924], ["O", 0.3862, 0.7993, 0.9537], ["O", 0.8685, 0.2487, 0.5186], ["O", 0.253, 0.1326, 0.6408], ["O", 0.1499, 0.8453, 0.5351], ["O", 0.8693, 0.1161, 0.2956], ["O", 0.9326, 0.8622, 0.6775], ["Al", 0.5078, 0.4989, 0.8754], ["O", 0.876, 0.2426, 0.7925], ["O", 0.6477, 0.8829, 0.9519], ["Al", 0.9906, 0.8475, 0.8141], ["Ta", 0.2998, 0.8284, 0.6038], ["Al", 0.3217, 0.3716, 0.1354], ["O", 0.13, 0.4284, 0.5595], ["O", 0.6948, 0.0835, 0.4108], ["O", 0.2632, 0.3998, 0.9975], ["O", 0.7465, 0.0801, 0.6116], ["O", 0.0737, 0.9748, 0.8571], ["O", 0.8061, 0.0231, 0.8518], ["Al", 0.6756, 0.5675, 0.0417], ["Ta", 0.1956, 0.566, 0.2821], ["Al", 0.1568, 0.5816, 0.5554], ["Ta", 0.4727, 0.3431, 0.4912], ["O", 0.466, 0.3145, 0.1258], ["O", 0.4216, 0.7393, 0.159], ["O", 0.2083, 0.3717, 0.2462], ["O", 0.6367, 0.3409, 0.4972], ["O", 0.8851, 0.8759, 0.1916], ["O", 0.2792, 0.1066, 0.3597], ["O", 0.289, 0.1887, 0.1304], ["O", 0.0413, 0.7007, 0.8202], ["O", 0.9005, 0.7608, 0.401], ["Al", 0.6943, 0.5853, 0.6958], ["Al", 0.3012, 0.2917, 0.8858], ["Al", 0.9486, 0.0212, 0.1969], ["Ta", 0.7834, 0.7547, 0.2565], ["O", 0.0465, 0.27, 0.6583], ["O", 0.8262, 0.6034, 0.0289], ["O", 0.5518, 0.5738, 0.7475], ["O", 0.7454, 0.4328, 0.6817], ["O", 0.4566, 0.9534, 0.1086], ["O", 0.0736, 0.2508, 0.4029], ["Al", 0.9261, 0.5943, 0.4056], ["Al", 0.7535, 0.3636, 0.8214], ["O", 0.4892, 0.1578, 0.5162], ["O", 0.1944, 0.9291, 0.0538], ["Al", 0.7741, 0.3757, 0.5387], ["O", 0.5376, 0.13, 0.2519], ["Ta", 0.2706, 0.7782, 0.0785], ["Ta", 0.5807, 0.754, 0.49], ["O", 0.3108, 0.2823, 0.5052], ["O", 0.4774, 0.3975, 0.3418], ["O", 0.8021, 0.6439, 0.7857], ["O", 0.6672, 0.2305, 0.7975]]}, "run_times": ["r²SCAN and HSE06 on the channel in our DFT code, 2 runs (3 to 12 atoms): 8 to 30 s each on 16 vCPUs (AMD EPYC, Intel Xeon).", "melt, quench and vibrations of the glass with PET-MAD, 6 runs (110 atoms): 2,132 to 2,252 s each on 4 vCPUs (AMD EPYC).", "r²SCAN relaxation of the glass in our DFT code, 6 runs (110 atoms): 205 to 323 s each on 16 vCPUs (AMD EPYC, Intel Xeon).", "levels of the glass in our DFT code, once with HSE06 and twice with dielectric-dependent PBE0, 6 runs (110 atoms): 183 to 778 s each on 16 vCPUs (AMD EPYC, Intel Xeon).", "melt and quench of the film with PET-MAD, 16 runs (128 atoms): 789 to 2,928 s each on 4 vCPUs (AMD EPYC, Intel Xeon).", "relaxation of the sheet on the film with PET-MAD and D3, 16 runs (164 atoms): 311 to 569 s each on 4 vCPUs (AMD EPYC).", "r²SCAN+rVV10 relaxation of the stack in our DFT code, 16 runs (164 atoms): 71 to 203 s each on 16 vCPUs (AMD EPYC, Intel Xeon)."]}